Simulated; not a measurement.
{"formula": "Sm4Si2O7S3", "space_group": "I4_1/amd", "property": "lattice thermal conductivity", "of": {"temperature_K": 300}, "method": {"name": "the phonons' Boltzmann equation with three-phonon, four-phonon and isotope scattering, and wave-like tunnelling between branches, on forces from r²SCAN", "program": "Our DFT code, phono3py 4.13 and FourPhonon 1.3, with our own scripts for the force constants", "known_error": "In our test of r²SCAN near 300 K on 44 crystals that are bonded in three dimensions, it lay typically 13% above single crystals' measured values and 50% above polycrystals', and one in ten was off by a factor of 2."}, "notes": ["The conductivity is a mean over directions, for the perfect lattice as it is at 0 K, whether or not that survives to this temperature.", "The force constants were fitted to the forces in 22 randomly displaced supercells, with Born charges found by perturbation theory in our DFT code with r²SCAN.", "The strongest bonds set the cubic forces' share, which says little of a loosely held atom.", "The carriers' medians are weighted by the heat that each mode carries, and that of the free path needn't be the product of the other two. These medians follow whichever modes still carry the heat, so more scattering can raise them.", "Branches are counted from the lowest at each wavevector.", "The phonons' mesh has 150 wavevectors, and a listed mode's share of the heat is that of all its equivalent wavevectors together. The modes nearest Γ also stand for the longer waves that the mesh misses, so their shares, and those of the lowest frequencies, depend on the mesh. The four-phonon rates are sampled at random, so the lifetime and share of a mode that is scattered mostly that way can be far off.", "Tunnelling between branches is in the conductivity, and is left out of the shares of the heat and of the medians.", "The 4f levels of Sm, which scatter phonons and hold heat in a real crystal, are left out.", "An element's sites are numbered in the order in which the structure lists them.", "Wavevectors q are in the reciprocal axes of the conventional cell.", "Our tests of these vibrations against measurement had no crystal with a partly filled 4f shell in the core.", "The remaining notes are on the crystal's structure and ground state.", "Sm is calculated as trivalent, with its 4f electrons held in the core, so their moment and levels are left out. Its PAW file is pslibrary's, regenerated with an added f projector that was set by agreement with VASP.", "Sm's empty 4f level may really lie below the conduction band, and narrow the gap.", "The gap in r²SCAN is usually too narrow, unless a real 4f level lies inside it."], "values": {"conductivity_W_per_m_K": 1.4, "conductivity_by_axis_W_per_m_K": {"a": 1.4, "b": 1.4, "c": 1.2}, "isotopically_pure_conductivity_W_per_m_K": 1.4, "conductivity_in_100_nm_grains_W_per_m_K": 1.2, "conductivity_by_axis_within_one_100_nm_grain_W_per_m_K": {"a": 1.3, "b": 1.3, "c": 1.0}, "frequency_below_which_heat_is_carried_in_100_nm_grains_cm-1": {"50%": 57, "90%": 228}, "percent_of_heat_by_the_lowest_three_branches_in_100_nm_grains": 36, "lattice_thermal_diffusivity_mm2_per_s": 0.66, "isochoric_heat_capacity_MJ_per_m3_K": 2.07, "heat_carriers": {"median_free_path_nm": 7.2, "median_speed_km_per_s": 2.5, "median_lifetime_ps": 3.3, "percent_of_heat_capacity_that_carries_half_the_heat": 0.69}, "frequency_below_which_heat_is_carried_cm-1": {"50%": 49, "90%": 175}, "percent_of_heat_by_frequency_cm-1": {"0 to 50": 52, "50 to 100": 29, "100 to 150": 7, "150 to 200": 3, "200 to 250": 2, "250 to 300": 2, "300 to 350": 1, "over 350": 5}, "percent_of_heat_by_branch": {"1": 12, "2": 17, "3": 9, "4": 3, "5": 6, "6": 17, "7 to 192": 35}, "modes_that_carry_the_most_heat": [{"branch": 6, "at": "q = (0, 0, 1/3)", "equivalent_wavevectors": 2, "frequency_cm-1": 49, "speed_km_per_s": 5.9, "lifetime_ps": 17, "percent_of_heat": 8.8}, {"branch": 2, "at": "q = (1/5, 0, 0)", "equivalent_wavevectors": 4, "frequency_cm-1": 19, "speed_km_per_s": 3.4, "lifetime_ps": 24, "percent_of_heat": 5.2}, {"branch": 2, "at": "q = (1/5, 1/5, 0)", "equivalent_wavevectors": 4, "frequency_cm-1": 27, "speed_km_per_s": 3.2, "lifetime_ps": 24, "percent_of_heat": 4.2}, {"branch": 6, "at": "q = (1/5, 0, 1/3)", "equivalent_wavevectors": 8, "frequency_cm-1": 57, "speed_km_per_s": 5.0, "lifetime_ps": 3.5, "percent_of_heat": 4.0}, {"branch": 6, "at": "q = (1/5, 1/5, 0)", "equivalent_wavevectors": 4, "frequency_cm-1": 47, "speed_km_per_s": 5.5, "lifetime_ps": 5.5, "percent_of_heat": 2.9}, {"branch": 3, "at": "q = (1/5, 1/5, 1/3)", "equivalent_wavevectors": 8, "frequency_cm-1": 39, "speed_km_per_s": 3.3, "lifetime_ps": 6.9, "percent_of_heat": 2.8}, {"branch": 1, "at": "q = (1/5, 1/5, 1/3)", "equivalent_wavevectors": 8, "frequency_cm-1": 32, "speed_km_per_s": 2.9, "lifetime_ps": 7.2, "percent_of_heat": 2.4}, {"branch": 5, "at": "q = (1/5, 0, 0)", "equivalent_wavevectors": 4, "frequency_cm-1": 34, "speed_km_per_s": 5.8, "lifetime_ps": 3.5, "percent_of_heat": 2.3}], "heat_capacity_weighted_anharmonic_linewidth_percent_of_frequency": 3.0, "cubic_forces_at_classical_thermal_displacements_percent_of_harmonic": 14, "four_phonon_percent_of_heat_carrying_phonons_scattering": 27, "tunnelling_percent_of_conductivity": 36}, "structure": {"origin_choice": 2, "cell": {"a": 11.843, "c": 13.957}, "sites": [["Sm", "16g", 0.1717, 0.4217, 0.875], ["Sm", "16h", 0, 0.0129, 0.3418], ["Si", "16h", 0, 0.1253, 0.097], ["O", "8e", 0, 0.25, 0.1465], ["O", "16h", 0, 0.0208, 0.174], ["O", "32i", 0.1202, 0.1091, 0.0427], ["S", "4a", 0, 0.75, 0.125], ["S", "4b", 0, 0.25, 0.375], ["S", "16f", 0.3521, 0, 0]], "relaxed_in": "r²SCAN", "starting_structure": "a measured one from the Crystallography Open Database"}, "ground_state": {"method": "r²SCAN", "program": "our DFT code", "energy_above_hull_meV_per_atom": 0, "magnetic_order_without_4f_moments": "none"}, "notes_on_the_results": {"notes": ["The conductivity would be 48% higher without four-phonon scattering, and 1% higher in the relaxation-time approximation.", "Our own correction for the longest sound waves, which phono3py's mesh samples poorly, gives 9% of the conductivity.", "The grains' walls are taken to scatter every phonon. The conductivity in grains includes 0.50 W/(m K) of tunnelling, which was calculated again with the walls' scattering added to the modes' widths. The values by axis within one grain include tunnelling.", "Tunnelling isn't calculated again for the mean values without four-phonon scattering and with one isotope of each element, but is held at 0.50 W/(m K).", "By the fitted force constants, the lowest optical mode at Γ is 25 cm⁻¹, moving the atoms mostly perpendicular to c, with 55% of its kinetic energy on Sm (54% on Sm2) and 39% on S (39% on S3); and the lowest mode of the waves that double the cell, at the zone-boundary point q = (0, 0, 1), is 18 cm⁻¹, moving the atoms mostly perpendicular to c, with 66% of its kinetic energy on Sm (53% on Sm2 and 13% on Sm1), 17% on O and 16% on S (10% on S3). Under 40 cm⁻¹ the fit can be off by tens of cm⁻¹, and can hide a weak instability. A mode can be low because its atoms are heavy, so these shares needn't show which atom is held most loosely.", "A separate calculation of its harmonic spectrum, by frozen waves, found no imaginary mode at its own wavevectors."]}, "run_times": {"this_property": ["Drawing of randomly displaced supercells: 4 s on 4 vCPUs (Intel Xeon).", "Our DFT code, r²SCAN single point, 26 runs: from 16 s (192 atoms, 2 k-points) to 2.1 min (320 atoms, 2 k-points) on 16 vCPUs, summing to 23 min.", "Our DFT code, r²SCAN DFPT permittivity and Born charges with their ground state (64 atoms, 16 k-points, 144-point k-mesh for the field's response in a reduced basis): 14 min on 32 vCPUs (Intel Xeon).", "phono3py and FourPhonon, phonon Boltzmann transport with three-phonon scattering and randomly sampled four-phonon processes, after a fit of force constants to given forces (64 atoms, 150 three-phonon q-points): 22 min on 16 vCPUs (Intel Xeon).", "Together these used 20 vCPU-hours."]}}